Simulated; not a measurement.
{"molecule": "ZrF(OH)", "what": "The cross section and rate for the ionisation of fluoro(hydroxo)zirconium by electrons, with its polarisability, in the gas", "formula": "HFOZr", "ligands": {"OH": "hydroxo"}, "about": "Each species is calculated as one molecule in vacuum, in its lowest form found. Molecules are chosen to fill series, and some have never been made.", "series": ["The ions of MF(OH), in the gas", "The ions of Zr(OH)X, in the gas", "The ions of ZrFX, in the gas", "The ions of ZrFₙ(OH), in the gas", "The ions of ZrF₂₋ₙ(OH)ₙ, in the gas", "The ions of ZrF(OH)ₙ, in the gas"], "method": {"structure": "The lowest form found of the neutral, a triplet, from starts that the learned potential OrbMol-v2 proposed. It was relaxed in ωB97X-D3(BJ), in PySCF.", "cross_section": "The binary-encounter-Bethe (BEB) model of Kim and Rudd (Phys. Rev. A 50, 3954), a formula with no fitted constant, on the binding and kinetic energies of Hartree–Fock orbitals from PySCF 2.15.1. Those are in def2-TZVP. The level with the largest share (99%) of the orbital that ωB97X-D3(BJ)'s ion lacks is moved to ωB97M-V's vertical ionisation energy, as is any that lies above that, and the others keep Hartree–Fock's energies, which are often too deep. The rates depend strongly on those levels, so they're rougher than the peak. It's the total over all the ions that a collision gives, but leaves out excitation followed by autoionisation. Orbitals of like energies are listed together. Atoms beyond Ne have that basis uncontracted, and SBKJC core potentials, after Huo and Kim (Chem. Phys. Lett. 319, 576). Ionisation from those cores is left out.", "on_G₀W₀'s_levels": "The same sum, on ωB97X-D3(BJ)'s orbitals in that basis, with their binding energies from PySCF's G₀W₀ (density-fitted, by analytic continuation), and with no level moved. Each estimates a band of the photoelectron spectrum, without spin–orbit coupling, though beyond about 20 eV a real band often breaks up into satellites. Levels that DFT puts deeper than 40 eV only keep DFT's energies, and are marked so. A level's make-up is Löwdin's, in the free atoms' orbitals. Each spin has levels of its own, which only roughly stand for the ion's multiplets.", "dipole_and_polarisability": "ωB97M-V without its VV10 term, in PySCF, with all electrons in x2c-TZVPPall and diffuse functions. The polarisability is the electronic part alone, from the dipole in small static fields."}, "checks_against_measurements": ["On 1 measured peak cross section of a transition metal's compound, BEB on Hartree–Fock's levels is off by 0.30 Å² (2.0%), but that is too few to judge. BEB on G₀W₀'s levels is off by 9.7%.", "The rates, and the cross sections away from the peak, aren't checked.", "On 23 measured first photoelectron bands of transition metals' compounds (mostly closed shells), G₀W₀ is off by a mean of 0.25 eV (2.6%) and at most 0.7 eV, which passes the limit of 5% that was set beforehand. Their deeper levels aren't checked.", "On 16 measured polarisabilities (of hydrides, halides, three metallocenes and OsO4), ωB97M-V is off by a mean of 0.31 Å³ (3.6%), which passes the limit of 6% that was set beforehand, as do its trends. It had no case like this one, so this counts as unchecked."], "doubts": ["Some of these results are doubtful; see the notes after them."], "vertical_ionisation_energy_eV": {"ωB97M-V": 6.75, "PBE0-D3(BJ)": 6.93, "r²SCAN-D4": 6.96, "B2GP-PLYP-D3(BJ)": 6.87, "CCSD(T)": 6.94}, "Hartree–Fock_orbitals_[binding_eV,kinetic_eV,electrons]": [[6.9, 15.1, 1, "moved to the ionisation energy"], [8.7, 39.0, 1], [13.7, 56.5, 4], [16.2, 79.1, 4], [16.5, 80.8, 2], [18.6, 57.5, 2], [34.6, 73.7, 2], [38.8, 75.3, 1], [39.3, 88.7, 1], [39.9, 41.9, 1], [40.5, 49.5, 1], [42.3, 41.0, 2], [43.2, 65.8, 1], [43.7, 58.6, 1], [67.9, 27.7, 1], [69.3, 27.5, 1], [559.0, 794.4, 2], [713.7, 1013.4, 2]], "BEB_cross_section_Å²": {"8 eV": 0.333, "10 eV": 0.931, "12 eV": 1.48, "15 eV": 2.21, "20 eV": 3.56, "30 eV": 5.45, "50 eV": 6.96, "70 eV": 7.42, "100 eV": 7.38, "200 eV": 6.14, "500 eV": 3.79, "1000 eV": 2.35}, "its_peak": {"eV": 81, "Å²": 7.47}, "BEB_rate_coefficient_for_Maxwellian_electrons_m³_per_s": {"kT = 2 eV": {"value": 9.6e-16, "with_the_methods'_highest_and_lowest_ionisation_energies": [8.4e-16, 9.6e-16]}, "kT = 3 eV": {"value": 4.2e-15, "with_the_methods'_highest_and_lowest_ionisation_energies": [3.9e-15, 4.2e-15]}, "kT = 5 eV": {"value": 1.7e-14, "with_the_methods'_highest_and_lowest_ionisation_energies": [1.6e-14, 1.7e-14]}, "kT = 10 eV": {"value": 6.3e-14, "with_the_methods'_highest_and_lowest_ionisation_energies": [6.1e-14, 6.3e-14]}}, "on_G₀W₀'s_levels": {"G₀W₀_levels_[binding_eV,kinetic_eV,electrons,make-up]": [[6.9, 17.1, 1, "66% Zr 5s, 29% Zr 4d"], [7.2, 38.4, 1, "91% Zr 4d"], [12.2, 58.1, 4, "88% O 2p"], [14.1, 79.7, 4, "90% F 2p"], [14.4, 81.5, 2, "84% F 2p"], [17.0, 57.8, 2, "64% O 2p"], [29.9, 75.3, 2, "70% O 2s"], [34.0, 101.5, 2, "78% F 2s"], [36.5, 42.0, 2, "98% Zr 4p"], [37.7, 41.0, 2, "98% Zr 4p"], [38.3, 46.4, 2, "80% Zr 4p"], [60.6, 27.8, 2, "98% Zr 4s", "DFT's"], [522.8, 793.8, 2, "100% O 1s", "DFT's"], [672.4, 1012.9, 2, "100% F 1s", "DFT's"]], "BEB_cross_section_Å²": {"8 eV": 0.368, "10 eV": 1.08, "12 eV": 1.67, "15 eV": 2.7, "20 eV": 4.43, "30 eV": 6.56, "50 eV": 8.31, "70 eV": 8.79, "100 eV": 8.67, "200 eV": 7.14, "500 eV": 4.36, "1000 eV": 2.69}, "its_peak": {"eV": 78, "Å²": 8.82}, "BEB_rate_coefficient_for_Maxwellian_electrons_m³_per_s": {"kT = 2 eV": 1.1e-15, "kT = 3 eV": 5e-15, "kT = 5 eV": 2e-14, "kT = 10 eV": 7.6e-14}, "agreement": "Its first level, at 6.90 eV, is 2% above ωB97M-V's vertical ionisation energy. Its peak is 18% above that on Hartree–Fock's levels, and its rate at kT = 3 eV is 18% above theirs."}, "in_ωB97M-V": {"dipole_moment_D": 2.02, "mean_polarisability_Å³": 12.6}, "atoms_in_ωB97X-D3(BJ)_Å": "Zr 0.000 0.000 0.000; F -0.733 1.362 -1.164; O 0.523 -0.282 1.839; H 0.684 -0.134 2.767", "notes_on_the_results": {"doubts": ["The singlet of ZrF(OH) lies too close to its triplet to be sure of its spin.", "The lowest state of ZrF(OH)⁺ at the neutral's structure differs from the neutral's by more than one electron's orbital, so a spectrum's first strong band may be another's."]}, "run_times": ["ωB97X-D3(BJ) relaxations of a neutral species, with its vibrations, and its single points in four functionals and with spin–orbit coupling, and its ions at that structure, its Hartree–Fock orbitals and its dipole in small fields, in PySCF (4 atoms): 606 s on 4 vCPUs (AMD EPYC).", "ωB97X-D3(BJ) single points of a neutral and its cation, with the neutral's Hartree–Fock orbitals and G0W0 levels, in PySCF (4 atoms): 18 s on 4 vCPUs (Intel Xeon)."]}